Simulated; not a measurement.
{"formula": "Ba3La2Ti2Nb2O15", "space_group": "P-3m1", "property": "refractive index and optical absorption", "method": {"name": "r²SCAN by independent particles, moved to HSE06's gap, without excitons, local fields, phonons or spin–orbit coupling", "program": "dft", "known_error": "In our tests on 54 crystals with direct gaps over 1.2 eV, it missed the refractive index measured below the gap by 3% on average, while Abbe numbers were about a quarter too high, and absorption near the edge was often only half the measured."}, "notes": ["r²SCAN misplaces the f levels of La, so the transitions from or to them are unreliable.", "The onsets share the error of HSE06's gap. In our tests on 35 oxides of early transition metals to which it gave over 4 eV, HSE06's gap was always wider than the measured one, mostly an edge of absorption, by 1.0 eV on average.", "The remaining notes are on the crystal's structure and ground state.", "The gap in r²SCAN is typically 20 to 30% too narrow, by our tests."], "structure": {"cell": {"a": 5.666, "c": 11.586}, "sites": [["Ba", "1a", 0, 0, 0], ["Ba", "2d", "1/3", "2/3", 0.4231], ["La", "2d", "1/3", "2/3", 0.7877], ["Ti", "2d", "1/3", "2/3", 0.0976], ["Nb", "2c", 0, 0, 0.3078], ["O", "3e", 0.5, 0, 0], ["O", "6i", 0.169, 0.831, 0.1927], ["O", "6i", 0.1706, 0.8294, 0.6197]], "relaxed_in": "r²SCAN", "starting_structure": "a calculated one from the Materials Project"}, "values": {"refractive_index_at_long_wavelengths": 2.19, "electronic_permittivity": 4.82, "refractive_index_at_589_nm": 2.26, "refractive_index_at_589_nm_by_polarisation": {"across c": 2.29, "along c": 2.2}, "birefringence_at_long_wavelengths": 0.085, "birefringence_at_589_nm": 0.094, "abbe_number": 25, "onset_of_direct_absorption_at_1_per_μm_eV": 4.2, "onset_above_band_gap_eV": 0.17, "onset_of_direct_absorption_at_10_per_μm_eV": 4.6, "direct_absorption_at_589_nm_per_μm": 0, "efficiency_of_an_ideal_solar_cell_0.5_μm_thick_by_direct_absorption_percent": 0.0}, "ground_state": {"method": "r²SCAN", "program": "dft", "energy_above_hull_meV_per_atom": 28, "magnetic_order": "none"}, "notes_on_the_results": {"notes": ["Every transition is moved up by 1.08 eV, which makes the least direct gap 4.04 eV, as in HSE06. That is also its band gap, to within 0.02 eV.", "The transition across r²SCAN's least direct gap, at Γ, is forbidden or nearly so: its Kane energy 2|p|²/m is under 0.01 eV. The first transition at that point whose mean Kane energy is 1 eV or more lies 0.18 eV higher.", "Some polarisation reaches 1 per μm at 4.19 eV, and at 4.28 eV all of them do, a spread of 0.09 eV. By axis, it is first reached at 4.19 eV across c and 4.28 eV along c.", "Up to 11 eV, the mean ε₂, smoothed, has a peak of 6.4 at 7.1 eV."]}, "run_times": {"this_property": ["HSE06 single point with band energies (24 atoms, 36 k-points, bands at 3 k-points): 42 s on 16 vCPUs (AMD EPYC).", "r²SCAN single point with independent-particle optics, 2 runs (24 atoms, 75 k-points): 30 s (1 k-point for the optics, 97 empty bands) and 21 min (129 empty bands) on 4 vCPUs (AMD EPYC).", "Together these used 96 vCPU-minutes."]}}